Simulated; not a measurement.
{"formula": "Ti2SnN", "space_group": "R3m", "property": "orbital make-up of the electronic states", "method": {"name": "r²SCAN, with Löwdin's projections of the states", "program": "our DFT code", "known_error": "In our tests on 61 crystals, our DFT code and VASP agreed within 0.05 eV on a centre and 1 point on a share nine times in ten, but another choice of orbitals often changes a share by 10 to 60% of itself, and typically moves a centre by 0.1 eV, or by 0.3 for an early metal's d and 0.7 for a metal's p."}, "notes": ["Our DFT code projects the states on free atoms' orbitals, made orthogonal by Löwdin's method, and our own script averages over energy, so counts and shares are approximate.", "A shell's centre is the mean energy of the middle 80% of its filled states, over all its element's atoms, and its marks are the means around their 10% and 90% points. Its count includes its share of the bonds, so a formally empty shell has one too.", "What a shell has below the lowest energy that is counted, as in the 2s bands of N, O and F, is left out, so its count can be short.", "Energies are from the Fermi level, and states are counted down to −12 eV, or −17 for Sn 5s. A shell may have gaps between its marks, so its centre is a mean and needn't be a level. Weight in a distant band can pull a mark far out, and the centre too.", "Densities of states are of both spins, and are converged to about 5%, except beside narrow peaks and in dips. Those at the Fermi level are averaged over about 0.1 eV, so beside a steep edge they take in its tail.", "The rest of the states lies in shells that aren't named, such as most elements' outer s, or in no orbital, as between the atoms. Most metals' empty p shells aren't projected on, so their neighbours' counts and shares take in part of that weight.", "These states are calculated without spin–orbit coupling, which would split Sn 5p."], "values": {"filled_shells": {"Ti 3d": {"electrons_per_atom": 2.8, "centre_eV": -2.71, "lower_mark_eV": -6.2, "upper_mark_eV": -0.4}, "Sn 5s": {"electrons_per_atom": 1.4, "centre_eV": -8.14, "lower_mark_eV": -11.4, "upper_mark_eV": -3.5}, "Sn 5p": {"electrons_per_atom": 2.8, "centre_eV": -4.09, "lower_mark_eV": -8.9, "upper_mark_eV": -1.7}, "N 2p": {"electrons_per_atom": 4.1, "centre_eV": -5.71, "lower_mark_eV": -6.7, "upper_mark_eV": -4.7}}, "states_at_the_fermi_level_per_eV_per_atom": 0.54, "mean_states_per_eV_per_atom_in_ranges_from_the_fermi_level": {"−1.5 to 0 eV": 0.38, "−0.3 to 0 eV": 0.44, "0 to 0.3 eV": 0.74, "0 to 1.5 eV": 0.86}, "shares_at_the_fermi_level_percent": {"Ti 3d": 84, "Sn 5p": 7, "N 2p": 3, "Sn 5s": 1, "the rest": 4}, "states_at_the_fermi_level_per_eV_per_atom_of_its_element": {"Ti 3d": 0.91, "Sn 5s": 0.023, "Sn 5p": 0.16, "N 2p": 0.071}}, "structure": {"cell": {"a": 3.092, "c": 20.69}, "sites": [["Ti", "3a", 0, 0, 0], ["Ti", "3a", 0, 0, 0.2239], ["Sn", "3a", 0, 0, 0.4444], ["N", "3a", 0, 0, 0.6129]], "relaxed_in": "r²SCAN", "starting_structure": "a calculated one from the Alexandria database"}, "ground_state": {"method": "r²SCAN", "program": "our DFT code", "energy_above_hull_meV_per_atom": 30, "magnetic_order": "none"}, "notes_on_the_results": {"notes": ["Within 1.5 eV of the Fermi level the density of states, per eV and atom and averaged over about 0.1 eV, is highest (1.17) at the upper end of that range. Within 1.5 eV of the Fermi level it is lowest (0.27) at −1.30 eV.", "The remaining notes are on the crystal's structure and ground state.", "Another structure of this formula, one from OQMD in space group P6_3/mmc, lies 20 meV per atom below the crystal."]}, "run_times": {"this_property": ["Our DFT code, r²SCAN single point with density of states (4 atoms, 13×13×13 k-mesh, 25×25×25 k-mesh for the density of states): 18 s on 16 vCPUs (AMD EPYC)."]}}